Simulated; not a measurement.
{"formula": "Cu3Fe(PO4)4", "space_group": "Pm", "property": "relaxed structure and formation energy", "method": {"name": "r²SCAN+U (U = 3 eV on Cu and 2.5 eV on Fe)", "program": "dft", "known_error": "On oxides, oxysalts and halides of mono- and divalent Cu in our tests, each left out of the fit of its elements' energies, it missed measured formation enthalpies by 0.02 eV per atom on average. Its competing phases and elements may have used one too. Put on one zero, their energies agreed within 0.13 meV per atom in nine of ten, but about one magnetic run in fifty ended in another state."}, "notes": ["The hull is built from a list of measured and predicted phases of these elements, in the same method. Most of those were relaxed by a learned potential and then loosely by DFT, which in a few left the potential's cell as it was.", "The energies of the metals with a U, and of O₂, F₂ and Cl₂, each have a shift that is fitted to measured formation enthalpies.", "The states at the Fermi level are averaged over about 0.1 eV.", "A label such as Cu1 counts that element's sites, in the structure's order.", "The formation energy is relative to Cu's fitted energy, Fe's fitted energy, black P (measured enthalpies usually start from red P or else from white P, which lies higher) and O₂'s fitted energy.", "r²SCAN+U can choose the wrong magnetic order, or give one to a crystal that really has none."], "caution": "Some of these results are doubtful; see the notes after them.", "structure": {"cell": {"a": 5.05, "b": 5.94, "c": 9.917, "beta": 92.65}, "sites": [["Cu", "1a", 0, 0, 0], ["Cu", "1a", 0.2377, 0, 0.4976], ["Cu", "1b", 0.5039, 0.5, 0.8794], ["Fe", "1b", 0.8413, 0.5, 0.4015], ["P", "1a", 0.4245, 0, 0.8035], ["P", "1a", 0.8046, 0, 0.2933], ["P", "1b", 0.3237, 0.5, 0.5818], ["P", "1b", 0.9529, 0.5, 0.0802], ["O", "1a", 0.1078, 0, 0.3235], ["O", "1a", 0.1276, 0, 0.8286], ["O", "1a", 0.4546, 0, 0.6501], ["O", "1a", 0.7715, 0, 0.1378], ["O", "1b", 0.012, 0.5, 0.2318], ["O", "1b", 0.2718, 0.5, 0.7326], ["O", "1b", 0.6147, 0.5, 0.5578], ["O", "1b", 0.6507, 0.5, 0.0528], ["O", "2c", 0.0897, 0.3, 0.0126], ["O", "2c", 0.1576, 0.3082, 0.509], ["O", "2c", 0.5787, 0.1984, 0.8692], ["O", "2c", 0.6746, 0.2087, 0.3529]], "relaxed_in": "r²SCAN+U (U = 3 eV on Cu and 2.5 eV on Fe)", "before_relaxation": {"source": "a calculated one from the Materials Project", "space_group": "Pm", "cell": {"a": 5.087, "b": 6.012, "c": 9.942, "beta": 92.04}, "sites": [["Cu", "1a", 0, 0, 0], ["Cu", "1a", 0.2429, 0, 0.4984], ["Cu", "1b", 0.5101, 0.5, 0.8853], ["Fe", "1b", 0.8298, 0.5, 0.4061], ["P", "1a", 0.4419, 0, 0.8013], ["P", "1a", 0.8017, 0, 0.2959], ["P", "1b", 0.3124, 0.5, 0.5886], ["P", "1b", 0.9658, 0.5, 0.0876], ["O", "1a", 0.1059, 0, 0.3236], ["O", "1a", 0.1441, 0, 0.827], ["O", "1a", 0.4749, 0, 0.6463], ["O", "1a", 0.7638, 0, 0.1394], ["O", "1b", 0.0204, 0.5, 0.2402], ["O", "1b", 0.2672, 0.5, 0.7415], ["O", "1b", 0.6033, 0.5, 0.5615], ["O", "1b", 0.664, 0.5, 0.0599], ["O", "2c", 0.1075, 0.2989, 0.0219], ["O", "2c", 0.1471, 0.307, 0.5174], ["O", "2c", 0.597, 0.1981, 0.8669], ["O", "2c", 0.6699, 0.2069, 0.3573]]}}, "values": {"formation_energy_eV_per_atom": -1.74, "energy_above_hull_meV_per_atom": 130, "band_gap_eV": 0.0, "states_at_fermi_level_per_eV_per_atom": 0.15, "unenhanced_sommerfeld_coefficient_mJ_per_K2_per_mol_of_atoms": 0.35, "density_g_per_cm3": 3.5, "volume_Å3_per_atom": 12.38, "magnetic_order": "ferromagnetic", "kind_of_order_is_decided_in_this_method": false, "net_moment_μB_per_formula_unit": 5.45, "dimensions_of_bonding": 3, "is_polar": true, "nearest_neighbours_Å": {"P–O": 1.5, "Cu–O": 1.82, "Fe–O": 1.93}, "neighbours": {"Cu1, Cu2 and Cu3": "4 O at 1.82 to 1.88 Å [CuO₄, with angles of 88 to 164°]", "Fe": "6 O (1 at 1.93, 3 at 1.97 and 2 at 2.20 Å)", "P1, P2, P3 and P4": "4 O at 1.50 to 1.57 Å", "O1, O2, O3, O4, O6, O8, O9 and O11": "1 P at 1.53 to 1.55 Å and 1 Cu at 1.82 to 1.85 Å (P–O–Cu 120 to 138°)", "O5, O7 and O12": "1 P at 1.50 to 1.53 Å and 1 Fe at 1.93 to 1.97 Å (P–O–Fe 128 to 142°)", "O10": "1 P at 1.57 Å, 1 Cu at 1.88 Å (P–O–Cu 128°) and 1 Fe at 2.20 Å"}, "shortest_distances_of_other_pairs_Å": {"Cu–Fe": 3.68}, "lowest_mixture_of_other_formulas": [{"formula": "CuFe2(P2O7)2", "space_group": "P2_1/c", "share_of_atoms": 0.438, "formation_energy_eV_per_atom": -2.174, "structure_is_from": "the Materials Project"}, {"formula": "Cu3(PO4)2", "space_group": "P-1", "share_of_atoms": 0.271, "formation_energy_eV_per_atom": -1.772, "structure_is_from": "the Materials Project"}, {"formula": "Cu2P2O7", "space_group": "C2/c", "share_of_atoms": 0.229, "formation_energy_eV_per_atom": -1.918, "structure_is_from": "the Materials Project"}, {"formula": "O2", "share_of_atoms": 0.062}], "energy_above_that_mixture_meV_per_atom": 130}, "notes_on_the_results": {"notes": ["DFT reaches this structure both by itself and after a learned potential has taken the relaxation's first steps. No distortion of lower symmetry was looked for, except any that an order of spins or orbitals brings, so the crystal may be unstable against one.", "No other structure of this formula was found to lie lower.", "The magnetic order is undecided, since the lowest states are too close to rank with confidence.", "Occupations of the d shells' natural orbitals, out of 1 for each spin, with U = 3 eV on Cu and 2.5 eV on Fe: Cu1, majority 0.99 × 3, 0.98, 0.66 and minority 0.99 × 2, 0.98 × 2, 0.56; Cu2, majority 0.99 × 3, 0.98, 0.78 and minority 0.99 × 3, 0.98, 0.46; Cu3, majority 0.99 × 3, 0.98, 0.64 and minority 0.99 × 3, 0.98, 0.58; Fe, majority 0.99 × 5 and minority 0.24, 0.18, 0.12, 0.10, 0.09.", "The electrons with a U may settle in several states, and this is the lowest that a search found in this cell.", "The crystal comes out as a metal with its U, which suits insulators: a U favours moments, and an order of charges or orbitals that would open a gap can be missed."]}, "run_times": {"relaxation_and_ground_state": ["The learned potential PET-OMat, first guess at the structure, which DFT may not use (24 atoms): 14 s on 4 vCPUs (AMD EPYC).", "r²SCAN+U single point, 21 runs (spin-polarised): from 16 s (24 atoms, 36 k-points) to 2.4 min (48 atoms, 150 k-points) on 16 vCPUs (AMD EPYC), summing to 15 min.", "r²SCAN+U single point, 3 runs (24 atoms, spin-polarised): from 18 s (16 k-points, light settings) to 40 s (36 k-points) on 4 vCPUs (AMD EPYC), summing to 81 s.", "r²SCAN+U search for the lowest filling of the orbitals, 3 runs (24 atoms, 12 k-points, spin-polarised, light settings): 36 s to 2.0 min each on 4 vCPUs (AMD EPYC), summing to 3.4 min.", "r²SCAN+U relaxation, 4 runs (spin-polarised): from 44 s (24 atoms, 48 k-points, 6 steps) to 2.9 min (48 atoms, 80 k-points, 7 steps) on 16 vCPUs (AMD EPYC), summing to 6.1 min.", "r²SCAN+U single point (24 atoms, 96 k-points, light settings): 38 s on 16 vCPUs (AMD EPYC).", "r²SCAN+U single point with band energies, 2 runs (24 atoms, 300 k-points, spin-polarised): 2.1 min (bands at 25 k-points) and 2.3 min (bands at 240 k-points) on 16 vCPUs (AMD EPYC).", "Together these used 7.4 vCPU-hours."]}}